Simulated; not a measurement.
{"film": "NbSi2", "face": "NbSi₂(10-12)", "precursor": "Nb(CH3O)5", "co_reactants": ["SiH2Cl2"], "about": "A calculated cycle of thermal atomic layer deposition (ALD), in growth on one face of the film itself, so it says nothing of nucleation on another material. Its values are calculated, and use a measurement only where they say so. The precursor and the process may never have been tried, and volatility wasn't calculated. * marks an adsorbed species, (g) a gas and (s) a solid. Formulas show which atoms are joined, and no multiple bonds.", "caveat": "In rev-vdW-DF2's tests of this slab with Cl, CO and an adatom, a finer k-mesh than the energies' moved an energy of adsorption by up to 0.006 eV (0.5%), a wider cell (where the site was the same) by 0.01 eV (1.0%), and more held layers by 0.03 eV (2.5%), where the percentages are of those energies' mean size.", "series": ["Thermal ALD on NbSi₂(10-12) with SiH2Cl2, in which the metal's precursor changes", "Thermal ALD on NbSi₂(10-12) from Nb(CH3O)5, in which the co-reactant changes", "Thermal ALD from Nb(CH3O)5 and SiH2Cl2, in which the film or its face changes"], "conditions": "Nb(CH3O)5 at 10 Pa for 2 s, then SiH2Cl2 at 100 Pa for 10 s, each followed by 5 s in vacuum. Single Nb(CH3O)5 units are in equilibrium with larger molecules, which are taken to land as such units with no barrier.", "method": {"slab": "The slab was cut from the crystal at rev-vdW-DF2's lattice (a = 4.810, c = 6.607 Å), and is 7.6 Å thick, with its lowest 52% of atoms held and Si outermost. In rev-vdW-DF2 it had the lowest surface energy, by only 1 to 3%, of 24 endings of 6 low-index faces that aren't polar, each in its smallest cell, at chemical potentials midway between those of the film's equilibria with its two neighbouring solids.", "dft": "Plane-wave PAW DFT in our DFT code. Each adsorbed fragment and each step was calculated alone on a slab about 11 to 14 Å wide. Learned potentials proposed poses and paths, and rev-vdW-DF2 gave the structures and the adsorbates' harmonic vibrations. r²SCAN+rVV10, optB88-vdW and RPBE are single points on those. optB88-vdW is close kin to rev-vdW-DF2, so their agreement shows little. RPBE has no dispersion, and can leave a molecule unbound on those structures, which acts as a false barrier to its landing, so its kinetics means little for bulky precursors.", "network": "The steps were listed by rule: the loss of each ligand, the scissions of small fragments, chosen transfers of H and of ligands, and the ways to volatile products. A step outside that list may be faster. A metal complex or silane that any of our cycles doses is taken only in the pose in which it lands, even where a step makes it on the face. Some have a form that is lower by 0.2 to about 2 eV, so such a step can be far too slow. No step here joins C* to C2*, which can matter. ", "rates": "Harmonic transition-state theory, on the adsorbates' own modes less a saddle's lowest, with those under 50 cm⁻¹ raised to that, and ideal gases with their full entropy. There's no tunnelling, and equivalent paths count once. Diffusion and a molecule's landing in its adsorbed state are assumed to have no barrier. An atom joins or leaves a solid, with no barrier, as a bare adatom. On a flat face a lone one usually lies well above the solid, so the last ligand may leave more easily at a real step or island. A metal atom can also do so with one of the face's O, as at a kink, and in a further run with one halogen. Either can give etching, which may or may not be real. Where DFT's layers of a compound film's own elements, or of Al or Zn, gather into islands, atoms also pass straight between those and the solids, which can speed etching as well as growth, though a step's values are a lone adatom's. Other atoms first have to leave theirs.", "simulation": "Our own mean-field rate equations, with 15 sites a nm² and nothing fitted to measurements, ran from the clean face for up to 100 cycles. Residues can go on building up for thousands, so even a growth that isn't marked as still changing may later fall, or stop. By-products never return, one with a metal, Si or B but no C or H leaves no faster than its vapour pressure in that functional allows (where it isn't also a reactant, and the calculated solids and 100 Pa of O2 can make it up; RPBE's is often many powers of ten above the others', and can give false etching), and the face keeps its structure. In a cycle, residues stay on top and block the face, and a solid that their chemical potentials favour is only noted. The precursor was also run by itself, on the steps that all its cycles on this face share, and once more with its metal's carbides, nitrides, oxides and phosphides free to grow and one atomic layer of the film within reach. Any carbon of its own can also become graphite, with no barrier, in a third such run, and in no other. In those three its own O, and its N except on a nitride, are crowded as its other fragments are. No other solid has a surface of its own, so the model can miss the growth of an oxide that ends a real window. The cycles ended sooner only where they repeated exactly, or were very slow to integrate. Any others are marked as still changing if their deposit varied by over 5% plus 0.005 atoms a nm² in the last 30, unless they swing. A swing's mean can depend on the time steps. The metal and each calculated compound of the film's two elements can grow, with no barrier to nucleation or to mixing, though a bare metal atom reaches a compound only through its pure solid, and one atomic layer of the earlier film can react in each cycle, or in the whole of a reactant's run by itself. Many windows rest on that depth. Si or B that nothing takes up stays adsorbed, so its dose limits itself by assumption. Bare foreign adatoms that are under 1e-20 a site name no solid, unless the face also holds islands of them, or bare carbon chains.", "crowding": "A fragment's binding weakens as in DFT's layers of it, or of one with the same two or more atoms other than H, and steeply beyond the densest, which a small cell can make too sharp for a large ligand. Any other, and NH3, is raised by the layer's spreading pressure times its van der Waals footprint, and if it's volatile by at most its binding. Any attraction in DFT's layers is left out, unless single atoms gather into islands. A gas with a calculated vapour pressure counts as volatile above 1e-4 Pa, a sharp switch that can itself start or stop the growth. Only this cycle's own layers lend their curves, so another cycle on this face may crowd the same fragment differently. A molecule that may lie on top of the layer takes almost no room, so one that evaporates slowly can pile up past a layer. A metal complex's saddle is raised as its reactants are, and any other by the mean of its two sides. There are no hydrogen bonds between unlike species, so NH3 and H2O are hindered too much. In 5678 of our rev-vdW-DF2 calculations of a fragment or a saddle in a layer of another, made after this rule was chosen, the mean rise was 0.52 eV, and 0.80 eV by this rule, whose mean error was 0.50 eV (77% of the rises' mean size). 40% of those layers were of O, CO, Cl or F, and 75% on pure metals. A full layer can jam, since a step's products need their whole size in it, which can give a false lack of growth. Growth can be very sensitive to those sizes: making one residue 7% smaller cut one cycle's a hundredfold, and giving fragments that differ only in H their own sizes, in place of one, moved some onsets by over 200 K, in several functionals alike. The model also assumes that H crowds only H, that bare metal atoms crowd only each other, that a co-reactant's own O, N, halogen, Si, B, Al or Zn species crowd only each other (but for O beside a halide or oxide precursor), and that all the rest crowd each other. In DFT's layers those groups do crowd each other. The assumption stands in for a real layer's defects and for reactions on top of it, so the groups' amounts can add up to more than a real face holds. One further run has a single group."}, "checks_against_measurements": ["This model missed our pass mark against published processes (70% of each outcome right, and temperatures within 50 K, better than guessing their median and 75% in order). So did an earlier version, whose cases guided its changes. It ran at its own doses, on flat faces, and is fitted to no case, but wasn't built blind to any. Growth counted, self-limited or not, at any temperature that the paper tried, unless one foreign solid stayed favoured. The figures are rev-vdW-DF2's. Its new cases are too few for a pass. Of 6 processes that grew the metal, it grew it in 3, but all of those are just old cases with one more dose. In 6 that grew an oxide or a nitride, it grew no metal, but nothing else either. For 7 precursors, its temperatures of decomposition were a mean 219 K from the published ones (42% of the absolute temperature; +162 K with its sign), or 120 K (23%; +40 K) if their carbon can become graphite, against 85 K for guessing their median. Many of the published ones are only upper bounds, and one is disputed. On the old cases, which are no test of the changes, it grew the metal in 19 of the 24 that did (RPBE in 4, and rev-vdW-DF2 in 2 if every adsorbate crowds every other), and wrongly in 3 of the 11 that didn't. It was off by 78 K (16%; +58 K) in 18 lowest reported temperatures of growth, against 47 K for guessing, and by 267 K (50%; +255 K) in 8 of decomposition, or 126 K (24%; +37 K) with graphite, against 86 K. Temperatures outside 50 to 650 °C count as those ends, and without graphite 9 of the 15 precursors didn't decompose below 650 °C. Most of the processes that grew the metal burn the ligands of Ru, Rh or Ir, and none confirms the model's growth from a chloride, or of a silicide or an aluminide.", "Against the tabulated enthalpies of 26 whole reactions of 12 precursors (halides, carbonyls and RuO₄), for each molecule of precursor, the mean absolute error was 1.57 eV (47% of the mean size) in rev-vdW-DF2, 1.59 (47%) in r²SCAN+rVV10, 1.94 (57%) in optB88-vdW and 1.76 (52%) in RPBE. Every one was too far uphill in every method, so the methods' spread doesn't show this error. VASP repeated three of them in all but RPBE, and was a further 0.05 to 0.36 eV uphill (2% to 13% of the error). In rev-vdW-DF2, 93 differences between them of over 0.3 eV (5.1 on average) were 15% off, and 95% had the right sign. So rev-vdW-DF2 missed our pass mark (0.5 eV and 15%). For 3 that burn two precursors' ligands, the mean absolute error was 5.53 eV (8.9% of the mean size) in rev-vdW-DF2, 4.46 (7.1%) in r²SCAN+rVV10, 5.67 (9.1%) in optB88-vdW and 4.88 (7.8%) in RPBE. So rev-vdW-DF2 missed our pass mark (the same).", "Against 15 barriers of small molecules on Ru, Rh, Ir and NiAl, derived from measurements (three are those of functionals that match molecular beams, one of them RPBE), the mean absolute error was 0.41 eV (46% of the mean size) in rev-vdW-DF2, 0.50 (55%) in r²SCAN+rVV10, 0.35 (39%) in optB88-vdW and 0.16 (18%) in RPBE. On average rev-vdW-DF2 put the 7 from the gas 0.56 eV (77%) too low, the 5 splittings on the surface 0.29 eV (31%) too low and the 3 recombinations 0.28 eV (22%) too high. In rev-vdW-DF2, 29 differences between them of over 0.2 eV (0.87 on average) were 58% off, and 86% had the right sign. So rev-vdW-DF2 missed our pass mark (0.2 eV and 25%, with differences under 50% off and 85% right in sign). RPBE met it. Trends between faces are barely tested. No measured case had a halogen, a precursor or a large ligand, or was on Mo or a silicide.", "Against 9 binding energies of H, O and small molecules on Ru, Rh and Ir, derived from measurements, the mean absolute error was 0.33 eV (29% of the mean size) in rev-vdW-DF2, 0.49 (43%) in r²SCAN+rVV10, 0.33 (29%) in optB88-vdW and 0.29 (25%) in RPBE. In rev-vdW-DF2, all of them were too strong. RPBE's error is mostly that of NH₃ and two alkanes, which it binds too weakly or not at all. In rev-vdW-DF2, 7 differences between them of over 0.2 eV (0.61 on average) were 25% off, and 100% had the right sign. So rev-vdW-DF2 missed our pass mark (0.2 eV and 25%, with differences under 50% off and 85% right in sign). Trends between faces are barely tested. No measured case had a halogen, a precursor or a large ligand, or was on Mo or a compound."], "this_network": {"fragments": 68, "steps": {"with a saddle": 99, "with no saddle on their lowest proposed path": 2, "with an estimated top": 2, "dropped, since a fragment of theirs falls apart by itself": 1}, "layers": 16}, "how_steps_are_given": "Each functional's list is the reaction energy and the barrier (electronic, in eV), and log10 of the rate constant per second at 200, 300 and 400 °C. All are for the bare face, and count from reactants that lie apart, so crowding changes them. A rate is the constant times each reactant's coverage, and a landing's is for one site at its dose's pressure. The bonds and the prefactor are rev-vdW-DF2's, and the prefactor goes with the electronic barrier at 300 °C. The lists of fastest steps rank only scissions, chosen transfers and desorption, and not additions or most other reverse steps, which may be faster.", "cycle": {"simulation": "rev-vdW-DF2's at 400 °C", "outcome": "no growth of NbSi2, with solid SiO2 favoured", "route": "A closed route for one unit of film, which doesn't run at any useful rate. It's pieced together from the commonest steps in any of that simulation's cycles, with a preference for taking up a co-reactant and for ordinary by-products.", "net": {"reaction": "Nb(CH3O)5(g) + 2 SiH2Cl2(g) → NbSi2(s) + 5 HCHO(g) + 5/2 H2(g) + 4 HCl(g)", "electronic energy, and free energy at 200, 300 and 400 °C with each gas at 1 bar, in eV": {"rev-vdW-DF2": [10.31, 3.97, 2.87, 1.78], "r²SCAN+rVV10": [11.39, 5.05, 3.95, 2.85], "optB88-vdW": [10.97, 4.63, 3.53, 2.43], "RPBE": [9.33, 2.99, 1.89, 0.8]}, "agreement": "The functionals agree on the sign at 300 °C, where they differ by up to 2.06 eV, or 67% of its mean size.", "by_other_methods": {"about": "Enthalpy at 298 K, partly from measurement. The gases and the solid's free atoms are in each method, in Gaussians, with rev-vdW-DF2's vibrations. The atoms condense by their elements' measured enthalpies of sublimation (CRC Handbook, 2000), and a compound forms from its elements in rev-vdW-DF2. It has no spin–orbit coupling, whose lowering of a heavy atom would put deposition further downhill. No rate or simulation uses it. Against the tabulated enthalpies of 12 reductions of gaseous halides and oxides by H₂, the mean absolute error was 0.46 eV (20% of the mean size) in ωB97M-V, 0.55 (23%) in ωB97M(2) and 0.35 (15%) in CCSD(T). So ωB97M-V missed our pass mark (0.5 eV and 15%). On the 26 reactions by which the slabs' methods were checked, the mean absolute error was 0.72 eV (21% of the mean size) in ωB97M-V, 0.85 (25%) in ωB97M(2) and 0.32 (9.4%) in CCSD(T). On the 3 that burn ligands, the mean absolute error was 1.68 eV (2.7% of the mean size) in ωB97M-V, 1.68 (2.7%) in ωB97M(2) and 0.32 (2.1%) in CCSD(T) (on the 1 that gave a value). No scored case had Rh or Ir.", "enthalpy_at_25_°C_eV": {"CCSD(T)": 8.6, "ωB97M-V": 8.76, "ωB97M(2)": 8.91}}}, "doses": [{"dose": "Nb(CH3O)5", "sum": "3/7 NbSi2(s) + Nb(CH3O)5(g) → 2/7 Nb5Si3(s) + 5 HCHO(g) + 5/2 H2(g)", "steps": [{"step": "Nb(CH3O)5(g) → Nb(CH3O)5*", "rev-vdW-DF2": [-2.5, 0.0, 3.7, 3.7, 3.6], "r²SCAN+rVV10": [-2.87, 0.0, 3.7, 3.7, 3.6], "optB88-vdW": [-2.5, 0.0, 3.7, 3.7, 3.6], "RPBE": [-0.08, 0.0, -6.1, -6.0, -5.9]}, {"step": "Nb(CH3O)5* → Nb(CH3O)4* + CH3O*", "rev-vdW-DF2": [-0.51, 0.12, 12.1, 12.3, 12.4], "r²SCAN+rVV10": [-0.53, 0.12, 12.1, 12.3, 12.4], "optB88-vdW": [-0.5, 0.11, 12.1, 12.3, 12.5], "RPBE": [-0.76, 0.0, 13.0, 13.1, 13.1], "bonds_at_the_saddle": "Nb–O 2.84 Å", "log10_prefactor": 13.3}, {"step": "Nb(CH3O)4* → Nb(CH3O)3* + CH3O*", "note": "Its lowest proposed path had no saddle. Any further barrier is the height of a pose on that path over the lowest one.", "rev-vdW-DF2": [-0.45, 0.02, 13.0, 13.1, 13.1], "r²SCAN+rVV10": [-0.45, 0.03, 13.0, 13.1, 13.1], "optB88-vdW": [-0.41, 0.02, 13.0, 13.1, 13.1], "RPBE": [-0.51, 0.0, 13.0, 13.1, 13.1], "log10_prefactor": 13.3}, {"step": "Nb(CH3O)3* → Nb(CH3O)2* + CH3O*", "rev-vdW-DF2": [-0.41, 0.28, 10.2, 10.7, 11.0], "r²SCAN+rVV10": [-0.5, 0.02, 12.9, 12.9, 13.0], "optB88-vdW": [-0.39, 0.22, 10.8, 11.2, 11.4], "RPBE": [-0.59, 0.34, 9.4, 10.1, 10.5], "bonds_at_the_saddle": "Nb–O 2.65 Å", "log10_prefactor": 13.1}, {"step": "Nb(CH3O)2* → Nb(CH3O)* + CH3O*", "rev-vdW-DF2": [-0.32, 0.12, 11.5, 11.7, 11.9], "r²SCAN+rVV10": [-0.38, 0.13, 11.4, 11.7, 11.8], "optB88-vdW": [-0.29, 0.11, 11.6, 11.8, 12.0], "RPBE": [-0.33, 0.01, 12.7, 12.7, 12.7], "bonds_at_the_saddle": "Nb–O 2.99 Å", "log10_prefactor": 12.8}, {"step": "Nb(CH3O)* → Nb* + CH3O*", "rev-vdW-DF2": [0.53, 1.21, -1.5, 0.7, 2.3], "r²SCAN+rVV10": [0.28, 1.11, -0.4, 1.7, 3.1], "optB88-vdW": [0.52, 1.19, -1.2, 1.0, 2.5], "RPBE": [0.91, 1.45, -4.0, -1.3, 0.6], "bonds_at_the_saddle": "Nb–O 2.70 Å", "log10_prefactor": 11.4}, {"step": "CH3O* → HCHO* + H*", "times": "5", "rev-vdW-DF2": [0.26, 1.55, -2.7, -0.1, 1.7], "r²SCAN+rVV10": [0.25, 1.51, -2.2, 0.3, 2.1], "optB88-vdW": [0.23, 1.63, -3.5, -0.8, 1.2], "RPBE": [0.51, 1.65, -3.7, -0.9, 1.0], "bonds_at_the_saddle": "C–H 1.65 Å", "log10_prefactor": 13.6}, {"step": "HCHO* → HCHO(g)", "times": "5", "rev-vdW-DF2": [1.91, 1.91, -1.9, 1.5, 3.8], "r²SCAN+rVV10": [2.11, 2.11, -4.0, -0.2, 2.3], "optB88-vdW": [1.98, 1.98, -2.6, 0.9, 3.3], "RPBE": [1.1, 1.1, 6.8, 8.7, 9.9], "log10_prefactor": 18.3}, {"step": "2 H* → H2*", "times": "5/2", "note": "Its top is the highest of several saddles.", "rev-vdW-DF2": [0.68, 1.35, -0.7, 1.9, 3.7], "r²SCAN+rVV10": [0.78, 1.51, -2.5, 0.4, 2.5], "optB88-vdW": [0.68, 1.31, -0.3, 2.2, 4.0], "RPBE": [0.61, 1.27, 0.1, 2.6, 4.3], "bonds_at_the_saddle": "H–H 0.77 Å", "log10_prefactor": 13.7}, {"step": "H2* → H2(g)", "times": "5/2", "rev-vdW-DF2": [0.23, 0.23, 13.0, 13.1, 13.1], "r²SCAN+rVV10": [0.3, 0.3, 12.4, 12.8, 13.1], "optB88-vdW": [0.16, 0.16, 13.0, 13.1, 13.1], "RPBE": [0.02, 0.02, 13.0, 13.1, 13.1], "log10_prefactor": 15.1}, {"step": "Nb* → Nb(s)", "reaction_energy_eV": {"rev-vdW-DF2": -0.3, "r²SCAN+rVV10": 0.05, "optB88-vdW": -0.34, "RPBE": -0.16}}, {"step": "5/7 NbSi2(s) → 1/7 Nb5Si3(s) + Si*", "times": "3/5", "reaction_energy_eV": {"rev-vdW-DF2": 0.27, "r²SCAN+rVV10": 0.28, "optB88-vdW": 0.15, "RPBE": 0.23}}, {"step": "5/3 Nb(s) + Si* → 1/3 Nb5Si3(s)", "times": "3/5", "reaction_energy_eV": {"rev-vdW-DF2": -1.65, "r²SCAN+rVV10": -1.94, "optB88-vdW": -1.52, "RPBE": -1.67}}]}, {"dose": "SiH2Cl2", "sum": "2/7 Nb5Si3(s) + 2 SiH2Cl2(g) → 10/7 NbSi2(s) + 4 HCl(g)", "steps": [{"step": "SiH2Cl2(g) → SiH2Cl2*", "times": "2", "rev-vdW-DF2": [-0.94, 0.0, 4.9, 4.9, 4.8], "r²SCAN+rVV10": [-0.94, 0.0, 4.9, 4.9, 4.8], "optB88-vdW": [-0.79, 0.0, 4.9, 4.9, 4.8], "RPBE": [-0.02, 0.0, 1.1, 1.1, 1.2]}, {"step": "SiH2Cl2* → SiHCl2* + H*", "times": "2", "rev-vdW-DF2": [-0.41, 0.02, 13.0, 13.1, 13.1], "r²SCAN+rVV10": [-0.52, 0.03, 13.0, 13.1, 13.1], "optB88-vdW": [-0.5, 0.04, 13.0, 13.1, 13.1], "RPBE": [-0.42, 0.03, 13.0, 13.1, 13.1], "bonds_at_the_saddle": "Si–H 1.95 Å", "log10_prefactor": 13.3}, {"step": "SiHCl2* → SiHCl* + Cl*", "times": "2", "rev-vdW-DF2": [-0.68, 0.09, 11.5, 11.6, 11.7], "r²SCAN+rVV10": [-0.69, 0.17, 10.6, 10.9, 11.1], "optB88-vdW": [-0.52, 0.22, 10.1, 10.5, 10.8], "RPBE": [-0.63, 0.23, 10.0, 10.4, 10.7], "bonds_at_the_saddle": "Si–Cl 2.40 Å", "log10_prefactor": 12.4}, {"step": "SiHCl* → SiCl* + H*", "times": "2", "rev-vdW-DF2": [-0.41, 0.05, 12.8, 12.9, 12.9], "r²SCAN+rVV10": [-0.5, 0.04, 12.9, 13.0, 13.0], "optB88-vdW": [-0.42, 0.06, 12.8, 12.8, 12.9], "RPBE": [-0.32, 0.14, 11.9, 12.1, 12.3], "bonds_at_the_saddle": "Si–H 1.94 Å", "log10_prefactor": 13.3}, {"step": "SiCl* → Cl* + Si*", "times": "2", "rev-vdW-DF2": [-0.1, 0.69, 5.3, 6.6, 7.5], "r²SCAN+rVV10": [-0.1, 0.89, 3.1, 4.8, 5.9], "optB88-vdW": [-0.16, 0.71, 5.1, 6.4, 7.3], "RPBE": [0.0, 0.83, 3.8, 5.3, 6.4], "bonds_at_the_saddle": "Si–Cl 2.62 Å", "log10_prefactor": 12.6}, {"step": "1/7 Nb5Si3(s) + Si* → 5/7 NbSi2(s)", "times": "2", "reaction_energy_eV": {"rev-vdW-DF2": -0.27, "r²SCAN+rVV10": -0.28, "optB88-vdW": -0.15, "RPBE": -0.23}}, {"step": "Cl* + H* → HCl*", "times": "4", "rev-vdW-DF2": [1.67, 1.72, -4.6, -1.4, 0.9], "r²SCAN+rVV10": [1.86, 1.88, -6.3, -2.8, -0.3], "optB88-vdW": [1.62, 1.7, -4.4, -1.2, 1.0], "RPBE": [1.36, 1.48, -2.0, 0.8, 2.7], "bonds_at_the_saddle": "Cl–H 1.36 Å", "log10_prefactor": 13.7}, {"step": "HCl* → HCl(g)", "times": "4", "rev-vdW-DF2": [0.23, 0.23, 11.8, 12.1, 12.3], "r²SCAN+rVV10": [0.23, 0.23, 11.9, 12.1, 12.3], "optB88-vdW": [0.27, 0.27, 11.4, 11.8, 12.0], "RPBE": [-0.02, 0.0, 13.0, 13.1, 13.1], "log10_prefactor": 14.1}]}]}, "competing_reactions": {"fastest_steps_of_each_reactant_and_ligand": {"Nb(CH3O)5*": [{"step": "Nb(CH3O)5* → Nb(CH3O)4* + CH3O*", "values": "as above"}, {"step": "Nb(CH3O)5* + H* → Nb(CH3O)4* + CH3OH*", "rev-vdW-DF2": [0.79, 1.4, -0.5, 2.1, 3.9], "r²SCAN+rVV10": [0.89, 1.55, -2.1, 0.7, 2.7], "optB88-vdW": [0.82, 1.43, -0.8, 1.8, 3.6], "RPBE": [0.32, 1.34, 0.1, 2.6, 4.3], "bonds_at_the_saddle": "Nb–O 2.35 Å, O–H 1.26 Å", "log10_prefactor": 14.4}, {"step": "Nb(CH3O)5* → Nb(CH3O)5(g)", "rev-vdW-DF2": [2.5, 2.5, -3.1, 1.4, 4.5], "r²SCAN+rVV10": [2.87, 2.87, -7.0, -1.9, 1.7], "optB88-vdW": [2.5, 2.5, -3.0, 1.4, 4.5], "RPBE": [0.08, 0.08, 13.0, 13.1, 13.1], "log10_prefactor": 23.4}], "SiH2Cl2*": [{"step": "SiH2Cl2* → SiHCl2* + H*", "values": "as above"}, {"step": "SiH2Cl2* → SiH2Cl* + Cl*", "rev-vdW-DF2": [-0.71, 10.3, 10.7, 10.9], "r²SCAN+rVV10": [-0.79, 0.19, 10.5, 10.8, 11.1], "optB88-vdW": [-0.64, 0.26, 9.8, 10.3, 10.6], "RPBE": [-0.6, 10.3, 10.7, 11.0], "bonds_at_the_saddle": "Cl–Si 2.58 Å", "log10_prefactor": 12.5}, {"step": "SiH2Cl2* → SiH2Cl2(g)", "rev-vdW-DF2": [0.94, 0.94, 7.1, 8.7, 9.9], "r²SCAN+rVV10": [0.94, 0.94, 7.1, 8.8, 9.9], "optB88-vdW": [0.79, 0.79, 8.7, 10.1, 11.0], "RPBE": [0.02, 0.02, 13.0, 13.1, 13.1], "log10_prefactor": 17.0}], "CH3O*": [{"step": "CH3O* → CH3* + O*", "rev-vdW-DF2": [-1.26, 1.38, -0.2, 2.3, 4.0], "r²SCAN+rVV10": [-1.35, 1.46, -1.0, 1.6, 3.4], "optB88-vdW": [-1.32, 1.27, 1.1, 3.3, 4.8], "RPBE": [-1.09, 1.47, -1.1, 1.5, 3.3], "bonds_at_the_saddle": "C–O 2.10 Å", "log10_prefactor": 14.4}, {"step": "CH3O* → HCHO* + H*", "values": "as above"}]}, "the_precursor_alone": {"about": "One dose and purge of the precursor on the clean face at 400 °C, in rev-vdW-DF2's simulation.", "gases_given_off_less_taken_up_per_nm2": {"H2(g)": 15, "C2H2(g)": 7.5, "Nb(CH3O)5(g)": -3.2, "HCHO(g)": 0.82, "C2H4(g)": 0.029, "CH3OH(g)": 0.013, "CH4(g)": 0.0072}, "left_on_each_nm2": {"O*": 15, "Si*": 1.5, "SiOCH3*": 0.36}, "one_of_its_routes": "3/7 NbSi2(s) + Nb(CH3O)5(g) → 2/7 Nb5Si3(s) + 5/2 C2H2(g) + 5 H2(g) + 5 O*", "steps": [{"step": "Nb(CH3O)5(g) → Nb(CH3O)5*", "values": "as above"}, {"step": "Nb(CH3O)5* → Nb(CH3O)4* + CH3O*", "values": "as above"}, {"step": "Nb(CH3O)4* → Nb(CH3O)3* + CH3O*", "values": "as above"}, {"step": "Nb(CH3O)3* → Nb(CH3O)2* + CH3O*", "values": "as above"}, {"step": "Nb(CH3O)2* → Nb(CH3O)* + CH3O*", "values": "as above"}, {"step": "Nb(CH3O)* → Nb* + CH3O*", "values": "as above"}, {"step": "CH3O* → CH3* + O*", "times": "5", "values": "as above"}, {"step": "CH3* → CH2* + H*", "times": "5", "rev-vdW-DF2": [0.09, 0.91, 4.4, 5.9, 6.9], "r²SCAN+rVV10": [0.06, 0.94, 4.1, 5.6, 6.7], "optB88-vdW": [0.11, 0.94, 4.1, 5.6, 6.7], "RPBE": [0.25, 0.93, 4.2, 5.7, 6.7], "bonds_at_the_saddle": "C–H 1.76 Å", "log10_prefactor": 13.9}, {"step": "CH2* → CH* + H*", "times": "5", "rev-vdW-DF2": [-0.16, 0.54, 8.4, 9.2, 9.8], "r²SCAN+rVV10": [-0.18, 0.64, 7.4, 8.4, 9.1], "optB88-vdW": [-0.17, 0.58, 8.0, 8.9, 9.5], "RPBE": [-0.1, 0.6, 7.8, 8.7, 9.4], "bonds_at_the_saddle": "C–H 1.62 Å", "log10_prefactor": 14.0}, {"step": "2 CH* → C2H2*", "times": "5/2", "rev-vdW-DF2": [0.37, 1.13, 1.4, 3.5, 5.0], "r²SCAN+rVV10": [0.37, 1.32, -0.6, 1.9, 3.6], "optB88-vdW": [0.4, 1.22, 0.5, 2.7, 4.3], "RPBE": [0.22, 1.16, 1.1, 3.3, 4.8], "bonds_at_the_saddle": "C–C 1.82 Å", "log10_prefactor": 13.4}, {"step": "C2H2* → C2H2(g)", "times": "5/2", "rev-vdW-DF2": [2.67, 2.67, -10.6, -5.8, -2.4], "r²SCAN+rVV10": [2.96, 2.96, -13.6, -8.3, -4.5], "optB88-vdW": [2.61, 2.61, -9.9, -5.2, -1.9], "RPBE": [2.07, 2.07, -4.2, -0.5, 2.1], "log10_prefactor": 17.8}, {"step": "2 H* → H2*", "times": "5", "values": "as above"}, {"step": "H2* → H2(g)", "times": "5", "values": "as above"}, {"step": "Nb* → Nb(s)", "values": "as above"}, {"step": "5/7 NbSi2(s) → 1/7 Nb5Si3(s) + Si*", "times": "2", "values": "as above"}, {"step": "1/2 Nb(s) + Si* → 1/2 NbSi2(s)", "times": "2", "reaction_energy_eV": {"rev-vdW-DF2": -0.68, "r²SCAN+rVV10": -0.78, "optB88-vdW": -0.56, "RPBE": -0.66}}]}, "by_thermodynamics": {"about": "Each reactant's most favourable overall reaction by itself or with the film, whatever its rate, among the calculated solids and this network's gases, by rev-vdW-DF2's free energy at 300 °C.", "Nb(CH3O)5": {"reaction": "13/6 NbSi2(s) + Nb(CH3O)5(g) → 5/2 SiO2(s) + 19/6 NbC(s) + 11/6 SiC(s) + 15/2 H2(g)", "electronic energy, and free energy at 200, 300 and 400 °C with each gas at 1 bar, in eV": {"rev-vdW-DF2": [-8.63, -12.94, -13.51, -14.09], "r²SCAN+rVV10": [-9.37, -13.68, -14.24, -14.82], "optB88-vdW": [-9.57, -13.88, -14.44, -15.02], "RPBE": [-5.64, -9.95, -10.52, -11.1]}, "agreement": "The functionals agree on the sign at 300 °C, where they differ by up to 3.92 eV, or 30% of its mean size."}, "SiH2Cl2": {"reaction": "SiH2Cl2(g) → 1/2 Si(s) + 1/2 SiCl4(g) + H2(g)", "electronic energy, and free energy at 200, 300 and 400 °C with each gas at 1 bar, in eV": {"rev-vdW-DF2": [-0.11, -0.29, -0.31, -0.35], "r²SCAN+rVV10": [-0.09, -0.27, -0.3, -0.33], "optB88-vdW": [-0.08, -0.26, -0.29, -0.32], "RPBE": [0.05, -0.13, -0.16, -0.19]}, "agreement": "The functionals agree on the sign at 300 °C, where they differ by up to 0.15 eV, or 57% of its mean size."}}, "decomposition_in_the_gas": {"method": "Single points in Gaussian bases in our DFT code, on PBE0-D3(BJ) structures, for the single steps that a search with the learned potential OrbMol-v2 found likeliest. Saddles have transition-state theory's rates, and bonds that break without one a ceiling, from rejoining at every collision. The rates are for 10 Pa of the vapour in 100 Pa of N2, and are forward ones alone, so less is lost where the products rejoin. Surfaces, chains and routes of several steps aren't counted, and can be far faster. Against 5 measured rates of silanes' and aluminium alkyls' eliminations at high pressure, the rates were off by a mean factor of 18.1 in ωB97M-V, 19.8 in PBE0-D3(BJ) and 86.0 in r²SCAN-D4. As free-energy barriers, in ωB97M-V, 8 differences between them of over 0.2 eV (0.68 on average) were 29% off, and 100% had the right sign. So ωB97M-V missed our pass mark (tenfold, with differences under 50% off and 85% right in sign). No transition metal's rate was checked, nor the slowing at low pressure. These rates aren't in the simulation.", "Nb(CH3O)5": {"fastest_at_400_°C": "Nb(CH3O)5 → Nb(CH3O)3(HCHO) + CH3OH", "doubts": ["Some of these results are doubtful; see the notes after them."], "log10 of the calculated channels' forward rate per second at 200, 300 and 400 °C": {"ωB97M-V": [-7.9, -4.1, -1.6], "PBE0-D3(BJ)": [-6.3, -3.0, -0.7], "r²SCAN-D4": [-6.2, -2.9, -0.6], "ωB97M(2)": [-7.8, -3.9, -1.5], "CCSD(T)": [-7.5, -3.8, -1.3]}, "notes_on_the_results": {"doubts": ["The total lacks Nb(CH3O)5 → NbH(CH3O)4 + HCHO, which has no rate but may be faster.", "The splitting of Nb2(CH3O)10 isn't counted as decomposition. In ωB97M-V, 0.433% of the formula units in 10 Pa are single Nb(CH3O)5 at 100 °C, and 100% at 400 °C. The total lacks their reactions with each other, and the oligomers' own channels."]}}, "SiH2Cl2": {"fastest_at_400_°C": "SiH2Cl2 → SiHCl + HCl", "log10 of the calculated channels' forward rate per second at 200, 300 and 400 °C": {"ωB97M-V": [-18.9, -13.3, -9.4], "PBE0-D3(BJ)": [-17.4, -12.1, -8.4], "r²SCAN-D4": [-18.2, -12.7, -8.9], "ωB97M(2)": [-19.7, -14.0, -10.0], "CCSD(T)": [-19.3, -13.6, -9.7]}}}}, "simulated_growth": {"about": "Simulated every 25 °C. Growth is the metal's atoms a nm² in the last cycle, and counts from 0.15. It's unlimited, as in chemical vapour deposition, if it's over 30 or if a dose of the precursor by itself still deposits over a quarter as much after 200 to 1,900 s of it, on the shared steps, which lack any traps or routes that this cycle's add. That deposit may then still be changing, by tenfold or more. What one reactant deposits otherwise is named at about that share, and etching is a net loss of the metal. Such rates assume an endless supply of gas. Self-limited growth needn't be saturated, since the cycle may clear the residues that stop a reactant by itself. A window is where growth is self-limited, the metal's share of the deposit is within 9 at.% of the film's, the precursor doesn't go on depositing with its residues, and no foreign solid is named. One is named only if it's favoured at the end of every dose (in unlimited growth, of the precursor's), among the elements and the incomplete set of compounds, nearly all binary, that were calculated. The face also has to hold over one atom a nm² of each of its foreign elements, even if only in whole ligands, so a solid may be favoured within a window too. Of several, the one that gains most for each of its atoms is named, though another may be more stable. Where the cycles swing, and no solid passes that test in all of them, one that passes it in over half of them is named. All four functionals put every checked deposition from a halide, a carbonyl or RuO4 too far uphill, by about half of its enthalpy's mean size, so a lack of growth, or etching, may be false even where they agree.", "doubt": "The precursor's carbon has no sink in the model's main runs, so any that stays shuts the face, and limits the growth by assumption. A lack of deposition by the precursor alone, or a window's upper end, is therefore no sign that it's stable. In the other limit, if its carbon can also become graphite with no barrier, which may be too easy, the precursor alone still stops up to 650 °C in rev-vdW-DF2. Other residues, or fragments that don't reach bare C, can still shut the face, so that is no sign of stability either. Near or below the simulated amounts of Cl* and O*, DFT's layers rebuild the face or react, so their saturation is unsure, and a real face may go on reacting.", "rev-vdW-DF2": {"outcomes": {"50 to 100 °C": "no growth of NbSi2, with solid SiC favoured", "125 to 175 °C": "no growth of NbSi2, with solid C favoured", "200 to 650 °C": "no growth of NbSi2, with solid SiO2 favoured"}, "°C": [100, 150, 200, 250, 300, 350, 400], "Nb in a cycle": [0, 0.007, 0.0064, -0.0065, -0.037, -0.012, -0.019], "Si in a cycle": [0, 0.014, 0.013, -0.013, -0.074, -0.024, -0.038], "Nb from the precursor alone, with no sink for its carbon": [0, 0.012, 0, 0, 0, 0, 0], "Nb from the precursor alone, if its residues can form solids, and its carbon graphite, with no barrier": [0, 0.012, 0.025, 0, 0, 0, 0], "still_changing_in_the_last_cycle": "175 to 200 °C", "C left in broken ligands by its first dose": [4.3, 5.1, 6.6, 9.7, 6.4, 3.1, 0.36], "at_400_°C_where_the_cycles_give_no_growth": {"left_on_each_nm2": {"O*": 15, "Cl*": 3.6, "Si*": 0.69, "SiCl*": 0.4}}}, "r²SCAN+rVV10": {"outcomes": {"50 to 75 °C": "no growth of NbSi2, with solid SiC favoured", "100 to 125 °C": "no growth of NbSi2, with solid SiO2 favoured", "150 to 200 °C": "no growth of NbSi2, with solid SiC favoured", "225 to 650 °C": "no growth of NbSi2, with solid SiO2 favoured"}, "°C": [100, 150, 200, 250, 300, 350, 400], "Nb in a cycle": [0.0058, 0.0099, 0.047, 0, 0, 0, 0], "Si in a cycle": [0.011, 0.02, 0.093, 0, 0, 0, 0], "Nb from the precursor alone, with no sink for its carbon": [0, 0.012, 0, 0.028, 0, 0, 0], "Nb from the precursor alone, if its residues can form solids, and its carbon graphite, with no barrier": [0, 0.012, 0.0058, 0.032, 0.12, 0, 0], "still_changing_in_the_last_cycle": "200 to 225 °C", "earlier_cycles_that_did_grow_where_the_last_doesn't,_if_ten_or_more": {"225 °C": 13, "250 °C": 11}, "C left in broken ligands by its first dose": [0.022, 1.0, 6.4, 8.7, 7.1, 3.6, 2.8], "at_400_°C_where_the_cycles_give_no_growth": {"left_on_each_nm2": {"O*": 16, "Si*": 2.3, "SiCl*": 1.8, "Cl*": 1.3}}}, "optB88-vdW": {"outcomes": {"50 to 100 °C": "no growth of NbSi2, with solid SiC favoured", "125 to 150 °C": "no growth of NbSi2, with solid C favoured", "175 to 650 °C": "no growth of NbSi2, with solid SiO2 favoured"}, "°C": [100, 150, 200, 250, 300, 350, 400], "Nb in a cycle": [0, 0.0051, 0, -0.026, -0.083, -0.068, -0.046], "Si in a cycle": [0, 0.01, 0, -0.053, -0.17, -0.14, -0.092], "Nb from the precursor alone, with no sink for its carbon": [0, 0.019, 0.021, 0, 0, 0, 0], "Nb from the precursor alone, if its residues can form solids, and its carbon graphite, with no barrier": [0, 0.021, 0.014, 0, 0, 0, 0], "still_changing_in_the_last_cycle": "175 and 650 °C", "C left in broken ligands by its first dose": [4.8, 5.4, 8.6, 7.8, 4.0, 1.3, 0], "at_400_°C_where_the_cycles_give_no_growth": {"left_on_each_nm2": {"O*": 16, "Cl*": 3.2, "Si*": 1.4, "SiCl*": 0.27}}}, "RPBE": {"outcomes": {"50 to 650 °C": "no growth of NbSi2"}, "°C": [100, 150, 200, 250, 300, 350, 400], "Nb in a cycle": [0, 0, -0.0054, 0, 0, 0, 0], "Si in a cycle": [0, 0, -0.011, 0, 0, 0, 0], "Nb from the precursor alone, with no sink for its carbon": [0, 0, 0, 0, 0, 0, 0], "Nb from the precursor alone, if its residues can form solids, and its carbon graphite, with no barrier": [0, 0, 0, 0, 0, 0, 0], "C left in broken ligands by its first dose": [0, 0, 0, 0, 0, 0, 0], "at_400_°C_where_the_cycles_give_no_growth": {"left_on_each_nm2": {"Si*": 6.2}, "most_limiting_step": "Nb(CH3O)5* → Nb(CH3O)4* + CH3O*, in the dose and purge of Nb(CH3O)5. Its barrier on the bare face is 0.00 eV. Made ten times faster both ways, it raises the growth a few cycles later from 2.1e-05 to 3.8e-05, the most of 25 tried that pile up no residue. Over the last 20 of 200 more cycles the mean growth is 3.7e-05 with that haste, and 2.1e-05 without."}}, "rev-vdW-DF2, if every adsorbate crowds every other": {"50 to 100 °C": "no growth of NbSi2", "125 to 175 °C": "no growth of NbSi2, with solid Nb3Cl8 favoured", "200 to 650 °C": "no growth of NbSi2, with solid SiO2 favoured"}, "rev-vdW-DF2, if a metal atom can join or leave the film with one halogen, as at a kink": {"50 to 125 °C": "no growth of NbSi2, with solid SiC favoured", "150 °C": "no growth of NbSi2, with solid C favoured", "175 °C": "etching, with solid C favoured", "200 to 250 °C": "etching, with solid SiO2 favoured", "275 to 350 °C": "etching, with solid SiO2 favoured; a dose converts or removes nearly all of the main solid within reach, so the amounts may depend on that assumed depth", "375 to 400 °C": "etching, with solid SiO2 favoured", "425 to 650 °C": "no growth of NbSi2, with solid SiO2 favoured"}}, "one_simulated_cycle": {"about": "Cycle 84 of rev-vdW-DF2's simulation at 400 °C, on each nm². Only the largest amounts are given.", "doses": [{"dose": "Nb(CH3O)5", "gases_given_off_less_taken_up": {"SiCl2(g)": 0.07, "HCl(g)": 0.021}, "left_after_its_purge": {"O*": 15, "Cl*": 3.5, "Si*": 0.69, "SiCl*": 0.32}, "change_in_solids": {}}, {"dose": "SiH2Cl2", "gases_given_off_less_taken_up": {"SiH2Cl2(g)": -40000, "SiCl2(g)": 38000, "H2(g)": 37000, "SiH3Cl(g)": 1600, "HCl(g)": 1400, "SiHCl3(g)": 240, "SiCl4(g)": 1.2}, "left_after_its_purge": {"O*": 15, "Cl*": 3.6, "Si*": 0.69, "SiCl*": 0.4}, "change_in_solids": {}}]}, "simulated_window_up_to_400_°C": {"rev-vdW-DF2": "none", "r²SCAN+rVV10": "none", "optB88-vdW": "none", "RPBE": "none", "agreement": "No functional has one.", "rev-vdW-DF2, if every adsorbate crowds every other": "none", "rev-vdW-DF2, if a metal atom can join or leave the film with one halogen, as at a kink": "none"}}